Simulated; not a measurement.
{"formula": "Er2Ni12As7", "space_group": "P-6", "property": "orbital make-up of the electronic states", "method": {"name": "r²SCAN, with Löwdin's projections of the states", "program": "our DFT code", "known_error": "In our tests on 61 crystals, our DFT code and VASP agreed within 0.05 eV on a centre and 1 point on a share nine times in ten, but another choice of orbitals often changes a share by 10 to 60% of itself, and typically moves a centre by 0.1 eV, or by 0.3 for an early metal's d and 0.7 for a metal's p."}, "notes": ["Our DFT code projects the states on free atoms' orbitals, made orthogonal by Löwdin's method, and our own script averages over energy, so counts and shares are approximate.", "A shell's centre is the mean energy of the middle 80% of its filled states, over all its element's atoms, and its marks are the means around their 10% and 90% points. Its count includes its share of the bonds, so a formally empty shell has one too.", "Energies are from the Fermi level, and states are counted down to −12 eV, or −17 for Er 5d, As 4s and As 4p. A shell may have gaps between its marks, so its centre is a mean and needn't be a level. Weight in a distant band can pull a mark far out, and the centre too.", "Densities of states are of both spins, and are converged to about 5%, except beside narrow peaks and in dips. Those at the Fermi level are averaged over about 0.1 eV, so beside a steep edge they take in its tail.", "The rest of the states lies in shells that aren't named, such as most elements' outer s, or in no orbital, as between the atoms. Most metals' empty p shells aren't projected on, so their neighbours' counts and shares take in part of that weight.", "The d shell of Er is wide enough to take in part of the neighbours' states, so its weight in the filled states and at the Fermi level can be too high.", "The remaining notes are on the crystal's structure and ground state.", "Er is calculated as trivalent, with its 4f electrons held in the core, so their moment and levels are left out. Its PAW file is pslibrary's, regenerated with an added f projector that was set by agreement with VASP."], "values": {"filled_shells": {"Er 5d": {"electrons_per_atom": 2.4, "centre_eV": null, "lower_mark_eV": null, "upper_mark_eV": -0.4}, "Ni 3d": {"electrons_per_atom": 8.9, "centre_eV": -2.15, "lower_mark_eV": -4.1, "upper_mark_eV": -0.8}, "As 4s": {"electrons_per_atom": 1.6, "centre_eV": -12.68, "lower_mark_eV": -13.6, "upper_mark_eV": -8.7}, "As 4p": {"electrons_per_atom": 3.8, "centre_eV": -5.09, "lower_mark_eV": -7.1, "upper_mark_eV": -2.0}}, "states_at_the_fermi_level_per_eV_per_atom": 0.52, "mean_states_per_eV_per_atom_in_ranges_from_the_fermi_level": {"−1.5 to 0 eV": 0.98, "−0.3 to 0 eV": 0.76, "0 to 0.3 eV": 0.4, "0 to 1.5 eV": 0.41}, "shares_at_the_fermi_level_percent": {"Ni 3d": 67, "As 4p": 19, "Er 5d": 8, "As 4s": 2, "the rest": 4}, "states_at_the_fermi_level_per_eV_per_atom_of_its_element": {"Er 5d": 0.46, "Ni 3d": 0.61, "As 4s": 0.024, "As 4p": 0.3}}, "structure": {"cell": {"a": 9.275, "c": 3.786}, "sites": [["Er", "1a", 0, 0, 0], ["Er", "1d", "1/3", "2/3", 0.5], ["Ni", "3j", 0.104, 0.3918, 0], ["Ni", "3j", 0.3871, 0.2055, 0], ["Ni", "3k", 0.044, 0.7603, 0.5], ["Ni", "3k", 0.5511, 0.1221, 0.5], ["As", "1e", "2/3", "1/3", 0], ["As", "3j", 0.0723, 0.6224, 0], ["As", "3k", 0.2592, 0.0358, 0.5]], "relaxed_in": "r²SCAN", "starting_structure": "a measured one from the Crystallography Open Database"}, "ground_state": {"method": "r²SCAN", "program": "our DFT code", "energy_above_hull_meV_per_atom": 0, "magnetic_order_without_4f_moments": "none"}, "notes_on_the_results": {"notes": ["Part of Er 5d lies far down, among the s bands, which pull its lower mark down to −10.2 eV, and can pull its centre too, which comes out at −3.45 eV, so neither is given as a value.", "Within 1.5 eV of the Fermi level the density of states, per eV and atom and averaged over about 0.1 eV, is highest (2.35) at the lower end of that range. Within 1.5 eV of the Fermi level it is lowest (0.29) at the upper end of that range."]}, "run_times": {"this_property": ["Our DFT code, r²SCAN single point with density of states (21 atoms, 225 k-points, 1,088-point k-mesh for the density of states): 82 s on 16 vCPUs (AMD EPYC)."]}}